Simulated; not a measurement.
{"formula": "HfPt6Cu", "space_group": "P4/mmm", "property": "plasma frequency and Fermi velocity", "method": {"name": "r²SCAN", "program": "The DFT code and BoltzTraP2 26.3.1", "known_error": "In our tests on 28 metals, its plasma frequencies missed the measured ones by 13% in the median and were mostly too high, most of all in the magnets Fe and FeSn, at 1.7 and 2.6 times the measured."}, "notes": ["BoltzTraP2 interpolated the bands from 1014 irreducible k-points. The sums over the Fermi surface are at 300 K, without spin–orbit coupling. The plasma frequency is Drude's, unscreened. All electrons are taken to have one mean free path λ, which isn't calculated. Correlations that make electrons heavier are left out."], "values": {"plasma_frequency_eV": 5.1, "rms_fermi_velocity_1e5_m_per_s": 4.08, "resistivity_times_mean_free_path_1e-16_ohm_m2": 8.44, "lowest_plasma_frequency_eV": 4.55, "highest_plasma_frequency_eV": 5.36, "resistivity_times_mean_free_path_along_best_axis_1e-16_ohm_m2": 7.74, "resistivity_times_mean_free_path_along_worst_axis_1e-16_ohm_m2": 10.3}, "structure": {"cell": {"a": 3.951, "c": 7.818}, "sites": [["Hf", "1a", 0, 0, 0], ["Pt", "1c", 0.5, 0.5, 0], ["Pt", "1d", 0.5, 0.5, 0.5], ["Pt", "4i", 0, 0.5, 0.2557], ["Cu", "1b", 0, 0, 0.5]], "relaxed_in": "r²SCAN", "starting_structure": "a calculated one from the Alexandria database"}, "ground_state": {"method": "r²SCAN", "program": "dft", "energy_above_hull_meV_per_atom": 0, "magnetic_order": "none"}, "notes_on_the_results": {"notes": ["The plasma frequency is 5.36 eV in the ab plane and 4.55 along c, with a root mean square of 5.10. On their own k-mesh, these sums have 0.91 states per eV and atom at the Fermi level.", "The resistivity times λ is 7.74 × 10⁻¹⁶ Ω m² in the ab plane and 10.3 along c, with a harmonic mean of 8.44."]}, "run_times": {"this_property": ["r²SCAN single point with band energies, 2 runs (8 atoms, 384 k-points): 18 s (bands at 72 k-points) and 24 s (bands at 168 k-points) on 4 vCPUs (AMD EPYC).", "r²SCAN single point with band energies, 5 runs (8 atoms, 384 k-points): from 12 s (bands at 405 k-points) to 16 s (bands at 1,014 k-points) on 16 vCPUs (AMD EPYC), summing to 72 s.", "BoltzTraP2, band interpolation and Boltzmann transport, 4 runs (8 atoms, 8 bands): from 7 s (72 irreducible k-points) to 16 s (1,014 irreducible k-points) on 4 vCPUs (AMD EPYC), summing to 42 s.", "Together these used 25 vCPU-minutes."]}}